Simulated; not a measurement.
{"formula": "Ga2O3", "space_group": "C2/m", "property": "point defect", "of": {"defect": "Nb on Ga's site", "site": ["Ga", "4i", 0.3413, 0, 0.1855]}, "method": {"name": "HSE06 supercell at one k-point, with the atoms relaxed from where r²SCAN left them after a search in PBEsol, and corrected for its size, with r²SCAN's changes of energy in a larger supercell of 160 atoms", "program": "VASP 6.6.1, with our DFT code for the band gap and the permittivities, and pydefect 0.10.1 for the correction", "known_error": "This sort of defect wasn't checked systematically, but donors' levels deeper than 0.1 eV were 0.3 eV from measured ones on average, and anion vacancies' 0.5 eV; those tests had no larger supercell and no relaxation in the hybrid. This method failed a later check on impurities of many sorts, though it would have passed without the cases in Ge. It missed 11 of 52 measured levels, and we allowed at most a fifth. With each missed one put at a band edge, it was off by 17% of the gap on average, and a guess of mid-gap by 24%. That leaves out 54 more, which it hadn't settled or hadn't been run for. Of the 33 in hosts other than Ge it missed 2, and was off by 9%, against that guess's 24%."}, "notes": ["Where Nb has a partly filled d or f shell, its levels are less sure, since its starting structures and spins are r²SCAN's, and a hybrid too can misplace such a shell.", "Only the nearest neighbours are listed, so longer bonds may be left out. An element's sites are numbered in the order in which the structure lists them.", "The remaining notes are on the crystal's structure and ground state.", "The gap in r²SCAN is typically 20 to 30% too narrow, by our tests."], "caution": "Some of these results are doubtful; see the notes after them.", "structure": {"cell": {"a": 12.255, "b": 3.039, "c": 5.808, "beta": 103.81}, "sites": [["Ga", "4i", 0.0905, 0, 0.2948], ["Ga", "4i", 0.3413, 0, 0.1855], ["O", "4i", 0.1642, 0, 0.6092], ["O", "4i", 0.1733, 0, 0.0635], ["O", "4i", 0.4963, 0, 0.7562]], "relaxed_in": "r²SCAN", "starting_structure": "a measured one from the Crystallography Open Database"}, "values": {"host_band_gap_eV": 4.21, "stable_charges": [2, 1, 0], "further_charges_may_be_stable": true, "transition_levels": [{"charges": "+2/+1", "above_valence_band_eV": 2.82, "below_conduction_band_eV": 1.39}, {"charges": "+1/0", "above_valence_band_eV": null, "below_conduction_band_eV": null}], "capture_of_a_carrier": {"charge_before": 1, "captures": "hole", "zero_phonon_line_eV": 2.82, "relaxation_energy_eV": 1.02, "mean_phonon_energy_meV": 75, "huang_rhys_factor": 13.6, "classical_barrier_to_nonradiative_capture_eV": 0.79, "emission_peak_if_radiative_eV": 1.8, "emission_width_at_300_K_eV": 0.69}}, "ground_state": {"method": "r²SCAN", "program": "our DFT code", "energy_above_hull_meV_per_atom": 0, "magnetic_order": "none"}, "notes_on_the_results": {"notes": ["Charges from +2 to 0 were calculated, in a supercell of 80 atoms whose images lie 9.5 Å apart. There, at one mean-value k-point, away from Γ, VASP relaxed 27 defect structures with PBEsol, and then, with r²SCAN, the best at each charge that the defect held. A relaxation stops, often at its first step in the second functional, once it is predicted to gain under 4 meV more in the first or 8 meV in the second, and that gain is counted. One that runs out of steps may have up to 50 meV left. The size correction (after Kumagai and Oba) uses a static permittivity of 10.0 to 12.4 by axis. Each of two sites of Ga had its own search through the charges. The numbers here are for the site Ga2, on which the defect costs least in PBEsol at a charge of +2.", "VASP then relaxed the perfect cell and four of the defect's structures in HSE06, on the same lattice. The perfect cell's atoms moved by up to 0.01 Å, which gained 0.03 eV, and the defect's structures were given the same moves beforehand. The valence-band top is the perfect cell's highest level, moved by r²SCAN's step from its k-point to the true top. The gap of 4.21 eV is HSE06's by our DFT code on r²SCAN's structure, plus the 0.03 eV by which relaxing widened it at the cell's k-point.", "With r²SCAN, VASP also relaxed the states that are stable or nearly so in a larger supercell, of 160 atoms whose images lie 12.2 Å apart, and corrected them likewise. That changed their energies by −0.01 eV at +2 and −0.02 eV at +1. HSE06 wasn't run in that cell, and its energies at those charges are given the same changes.", "As the Fermi level rises through the gap, the defect's charge goes from +2 to +1, then 0. (+2/+1) lies 2.82 eV above the valence-band top and 1.39 eV below the conduction-band bottom. (+1/0) isn't settled: at a charge of 0, a further electron may well be held like the one before it, but this method can't show by how much. It isn't known whether the defect can turn negative.", "Counting from the valence-band top, the study from r²SCAN's energies, in HSE06's gap of 4.18 eV on r²SCAN's structure, has (+2/+1) at 2.97 eV; (+1/0) not settled.", "At a charge of +2, it has 6 O at 1.91 to 2.12 Å, where Ga had 6 O at 1.94 to 2.08 Å. At a charge of +1, with one unpaired electron and 91% of the atoms' spin on one Nb, it has 6 O at 1.98 to 2.16 Å, where Ga had 6 O at 1.94 to 2.08 Å.", "The defect's own relaxation in HSE06 gained 0.07 eV at +2, 0.05 eV at +1 and 0.52 eV at 0.", "At a charge of +1 the defect can capture a hole from the valence-band top, which frees 2.82 eV. The atoms then move, by 1.7 amu^½ Å in mass-weighted distance, and give 1.02 eV to phonons, so the emission peaks at 1.80 eV. Of that relaxation, 0.36 eV is the correction for the cell's size, mostly for the ions' polarisation beyond it. The motion and its forces are only those within the cell. By the forces that set off that motion, the phonons' mean energy is 75 meV, and so the Huang–Rhys factor is 14. That makes the band 0.65 eV wide at half its height in the cold, and 0.69 eV at 300 K. The two states' parabolas cross 0.79 eV up, which is the classical barrier to capture without light. Any error in HSE06's gap passes into these energies. Stiff modes rule the phonons' mean energy, so the Huang–Rhys factor is a lower bound. In our one test, HSE06 put the emission of C in GaN 0.6 eV too low.", "The levels on the other site are only for information, and are from r²SCAN's energies in the first supercell, counted from HSE06's valence-band top. On Ga1 it costs 0.36 eV more in mid-gap, and has (+2/+1) at 3.27 eV; (+1/0) not settled. So a lower state on another site may have been missed.", "These further numbers aren't settled. By HSE06's own states, at +2, +1 and 0, (+1/0) lies 0.08 eV inside the conduction band.", "HSE06 often makes so wide a gap too narrow, by a few tenths of an eV or, in the widest, by over 2 eV, so levels may lie further from one edge or both than is given, and one just inside the true gap may be missed."]}, "run_times": {"this_property": ["Our DFT code, r²SCAN single point (10 atoms, 96 k-points): 14 s on 4 vCPUs (Intel Xeon).", "Our DFT code, HSE06 single point with band energies (10 atoms, 72 k-points, bands at 5 k-points): 32 s on 16 vCPUs (Intel Xeon).", "Our DFT code, r²SCAN single point with band energies (10 atoms, 200 k-points, bands at 4 k-points): 5 s on 4 vCPUs (Intel Xeon).", "Our DFT code, r²SCAN DFPT Γ-point phonons, permittivity and Born charges with their ground state (10 atoms, 96 k-points, 96-point k-mesh for the density and further k-points of its own for the field's response): 20 s on 16 vCPUs (Intel Xeon).", "pydefect, finite-size charge corrections, 17 runs: 2 to 3 s each on 4 vCPUs, summing to 46 s.", "Its runs, timed or not, include those on the perfect crystal, and the semilocal search for the defect's structures."]}}